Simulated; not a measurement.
{"formula": "C24H32N4O6", "space_group": "P-1", "property": "band gap", "method": {"name": "HSE06, without phonons or spin–orbit coupling, but for the values that name the coupling", "program": "dft", "known_error": "In our tests on crystals of molecules or rare-gas atoms, HSE06's gap was 2 to 4.6 eV narrower than our G₀W₀'s and 3.8 narrower than one measured band gap, though 0.3 above one edge of absorption."}, "notes": ["Coordinates of k are in the reciprocal axes of the conventional cell."], "structure": {"cell": {"a": 5.093, "b": 5.142, "c": 20.908, "alpha": 97.24, "beta": 94.67, "gamma": 90.56}, "sites": [["C", "2i", 0.0094, 0.1205, 0.2841], ["C", "2i", 0.036, 0.4227, 0.5281], ["C", "2i", 0.0423, 0.7242, 0.7651], ["C", "2i", 0.2025, 0.7252, 0.455], ["C", "2i", 0.2191, 0.1023, 0.0778], ["C", "2i", 0.2411, 0.1665, 0.3243], ["C", "2i", 0.2588, 0.9339, 0.1314], ["C", "2i", 0.3242, 0.0045, 0.3767], ["C", "2i", 0.3425, 0.5149, 0.264], ["C", "2i", 0.3879, 0.4129, 0.0073], ["C", "2i", 0.4109, 0.3675, 0.3135], ["C", "2i", 0.4498, 0.2761, 0.0673], ["H", "2i", 0.0589, 0.076, 0.607], ["H", "2i", 0.0458, 0.2215, 0.0874], ["H", "2i", 0.0844, 0.6553, 0.1675], ["H", "2i", 0.1283, 0.0363, 0.711], ["H", "2i", 0.1157, 0.5569, 0.5703], ["H", "2i", 0.1603, -0.0298, 0.0336], ["H", "2i", 0.1921, 0.2848, 0.5158], ["H", "2i", 0.2178, 0.7621, 0.7982], ["H", "2i", 0.2113, 0.5301, 0.014], ["H", "2i", 0.2919, 0.8482, 0.4981], ["H", "2i", 0.3353, 0.2668, 0.9652], ["H", "2i", 0.3536, 0.588, 0.4387], ["H", "2i", 0.3747, 0.8432, 0.9382], ["H", "2i", 0.4063, 0.5932, 0.6565], ["H", "2i", 0.4672, 0.6737, 0.2532], ["H", "2i", 0.5037, 0.5783, 0.8902], ["O", "2i", 0.06, 0.7648, 0.13], ["O", "2i", 0.4387, 0.0178, 0.6064], ["O", "2i", 0.4479, 0.9507, 0.1716], ["N", "2i", 0.1203, 0.4702, 0.2255], ["N", "2i", 0.1343, 0.8864, 0.4039]], "relaxed_in": "r²SCAN+rVV10", "starting_structure": "a measured one from the Crystallography Open Database"}, "values": {"band_gap_eV": 4.33, "gap_type": "indirect, but nearly direct", "valence_top_at": "zone-boundary point k = (0.5, 0.5, −0.5)", "conduction_bottom_at": "zone-boundary point k = (0.5, 0, −0.5)", "least_direct_gap_eV": 4.35, "least_direct_gap_at": "zone-boundary point k = (0.5, 0, −0.5)", "band_gap_with_spin_orbit_eV": 4.33}, "ground_state": {"method": "r²SCAN+rVV10", "program": "dft", "energy_above_hull_meV_per_atom": 136, "band_gap_eV": 3.08, "magnetic_order": "none"}, "notes_on_the_results": {"notes": ["Spin–orbit coupling doesn't change the gap in r²SCAN on this structure, and so is taken not to change HSE06's."]}, "run_times": {"this_property": ["HSE06 single point with band energies (66 atoms, 12 k-points, bands at 7 k-points): 49 s on 16 vCPUs (Intel Xeon).", "r²SCAN single point, 2 runs (66 atoms): 13 s (25 k-points) and 31 s (80 k-points) on 16 vCPUs (Intel Xeon).", "r²SCAN single point with band energies, 2 runs (66 atoms, 25 k-points): 12 s (bands at 22 k-points) and 33 s (bands at 75 k-points) on 16 vCPUs.", "r²SCAN+SOC single point with band energies (66 atoms, 25 k-points, with a search for the band edges over many further k-points): 38 s on 16 vCPUs (Intel Xeon).", "Together these used 47 vCPU-minutes.", "Of these, the runs added for a study of the band edges with spin–orbit coupling (methods run: r²SCAN, r²SCAN+SOC) used 34 vCPU-minutes.", "A calculation may also rest on runs that weren't added for it."]}}